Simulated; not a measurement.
{"formula": "Fe3AuAl4", "space_group": "P4/mmm", "property": "optical response and colour of a metal", "method": {"name": "r²SCAN", "program": "dft", "known_error": "In our tests on 21 metals, its reflectance near 633 nm missed the measured one by 4 percentage points in the median, but by 19 to 28 in copper, TiN and AuAl₂, and in an earlier test by 38 in VN."}, "notes": ["The spectrum is that of independent particles, without local fields or spin–orbit coupling. The free electrons' damping isn't calculated, but taken as 0.1 eV. The transitions between bands are smeared by 0.1 eV, and their lifetimes, which would smooth peaks and dips, are left out.", "A reflectance is a flat surface's at normal incidence, and the colour is that of its mirror reflection in daylight. They and ε are means over polarisations. The film is free-standing and has that mean ε, and the sunlight is AM1.5G. The sphere is far smaller than the wavelength, and a value for a range is a mean over photon energy. The dip is the lowest clear local minimum from 390 to 750 nm, and its place is only rough.", "These are the figures of the magnetic order that is given, and can change much with that order. The plasma energy and colour can be far off if the moments are false.", "The lowest plasmon is taken as the first energy at which ε₁ rises through zero with an ε₂ under 2, or under 5 if that zero is sharp. The strongest peak of energy loss can lie far higher. Over 8 eV ε₁ often grazes zero, so the plasmon can be many eV wide, and another zero could have counted. Its energy hasn't been tested against measurement.", "The remaining notes are on the crystal's structure and ground state.", "r²SCAN puts the magnetic metals Cr, Fe and Co too low in energy beside many of their compounds, so one that has been made can seem unstable, most of all where that element is among its competing phases.", "r²SCAN can give a metal moments that are too large, or that the real one lacks, and can choose the wrong order."], "caution": "The crystal's structure or ground state is in some doubt; see the notes after the results.", "structure": {"cell": {"a": 4.108, "c": 6.222}, "sites": [["Fe", "1a", 0, 0, 0], ["Fe", "1b", 0, 0, 0.5], ["Fe", "1c", 0.5, 0.5, 0], ["Au", "1d", 0.5, 0.5, 0.5], ["Al", "4i", 0, 0.5, 0.2206]], "relaxed_in": "r²SCAN", "starting_structure": "a calculated one from the Alexandria database"}, "values": {"unscreened_plasma_energy_of_free_electrons_eV": 3.76, "least_unscreened_plasma_energy_over_polarisations_eV": 3.09, "polarisation_of_plasmon_and_onset": "across c", "lowest_plasmon_eV": 18.54, "interband_onset_eV": null, "reflectance_percent": {"450 nm": 43, "550 nm": 47, "633 nm": 52, "650 nm": 52}, "permittivity_at_633_nm": {"ε1": 0.58, "ε2": 19}, "dip_in_reflectance": {"wavelength_nm": 400, "reflectance_percent": 38}, "interband_ε2": {"0.5 eV": 31, "0.75 eV": 23, "1 eV": 22, "1.25 eV": 21, "1.5 eV": 23, "2 eV": 18, "3 eV": 11, "5 eV": 10}, "colour_CIELAB": {"L*": 75, "a*": 0, "b*": 5, "C*": 5}, "sunlight_absorbed_by_an_opaque_piece_percent": 48, "daylight_through_a_10_nm_film_percent": 28, "width_of_hyperbolic_range_eV": 0.0, "absorption_of_a_small_sphere_in_water_um2_per_um3": {"400 to 700 nm": 16, "700 to 1350 nm": 5.8}, "mean_interband_ε2_from_800_to_2500_nm": 23}, "ground_state": {"method": "r²SCAN", "program": "dft", "energy_above_hull_meV_per_atom": 85, "magnetic_order": "ferrimagnetic"}, "notes_on_the_results": {"notes": ["The free electrons' plasma energy is 3.76 eV (4.1 across c and 3.1 along c). The plasmon is given for light polarised across c, where the crystal conducts best. That polarisation's ε₁ first rises through zero at 1.06 eV, but with an ε₂ of 20 that is too damped to count as a plasmon. The lowest zero that is sharp, or has little loss, is the plasmon at 18.54 eV.", "For light polarised across c, the ε₂ of the transitions between bands is already over 1 at 0.3 eV, the lowest energy that is looked at, so no onset is given. A clear window, in which it stays under 1 just above the plasmon, is looked for only where the plasmon lies under 5 eV.", "At 633 nm, by axis, ε is 3.0 + 17i across c and −4.3 + 22i along c. Depending on the polarisation, it reflects 48% across c and 59% along c, a contrast of 11 points.", "The absorption of a small sphere of it in water has no strong, clear peak between 0.5 and 5 eV, but rises to 46 μm² per μm³ by 5 eV. The sphere's plasmon needs ε₁ near −3.5 and a small ε₂.", "From 4.32 eV to 5.24 eV, ε₁ is negative for one polarisation and positive for another, and that is the widest of several such stretches. But to count as hyperbolic it has to be larger in size than ε₂ in both, and no such range is 0.05 eV wide. Within that stretch it comes nearest at 4.51 eV, where ε is 2.8 + 11i across c and −3.1 + 12i along c.", "The remaining notes are on the crystal's structure and ground state.", "Against the structure on which the magnetic orders were first compared, the lowest one's relaxation strains the crystal by up to 1.8%."]}, "run_times": {"this_property": ["r²SCAN single point with independent-particle optics (8 atoms, 810 k-points, 405-point k-mesh for the optics, 91 bands, k·p interpolation between the k-points, spin-polarised): 96 s on 4 vCPUs (AMD EPYC)."]}}